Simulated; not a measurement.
{"what": "Modifying a surface, as before an etch: H replaced by Br, on Ge(111), with one H on each top Ge atom", "coverage": "1 exchange in the cell, which is 0.8 per nm², or 1/9 for each (1×1) cell of the unreconstructed face", "series": "The coverage changes, through 1, 3, 6 and 9 in the cell.", "method": "Plane-wave PAW DFT in our DFT code, with a smooth cutoff centred on 570 eV, a Γ-centred 3×3 mesh, a dipole correction, and Gaussian smearing of 0.02 eV, extrapolated to zero. Slabs and gases were relaxed in r²SCAN+rVV10. RPBE, rev-vdW-DF2 and HSE06 are single points on the r²SCAN+rVV10 structures and lattice, and of those only rev-vdW-DF2 has dispersion. The cell keeps the untreated lattice, so a modified layer can be strained. Energies have no zero-point, thermal or spin–orbit terms, and none is a barrier. Each slab's energy had a search for lower electronic states, spin-polarised ones included (a lighter one in HSE06). Each gas is the lowest of a few shapes, in each functional's own lowest spin, which needn't be the measured ground state.", "starting_surface": "Ge₅₄H₁₈, over 124.7 Å². The slab was cut from the bulk crystal, with 3 bilayers and an H-capped back. The lowest bilayer and its H are held.", "search": "Basin hopping with short anneals, on the learned potentials PET-MAD-XS and PET-MAD-S (1.6), which have no spin, tried 5,327 structures, with the added atoms on the surface, in its bonds and beneath it. The lowest structures on like materials and with other added elements were also tried here, first on a learned potential. The surface's own atoms could move, but none was added or lost beyond the exchange, which fixes only the net composition. A structure didn't count if a molecule had come off (but for a hydride that hydrogen bonds hold), if two like added atoms had bonded, if one lay among the held atoms, or if it stood over 6 Å above the starting top. DFT calculated 2 of them and relaxed 1, with PET-MAD-S choosing the optimiser's steps. The lowest in this cell needn't be the real surface's form, nor one that it can reach.", "known_errors": "This kind's check against measurements passed for structures, and missed for energies and levels. In r²SCAN+rVV10, 25 bond lengths of adatoms on metals, Si and Ge were off by a mean 1.3% (0.03 Å), and the commonest site was right in all 30 layers, though for I on Ni(100) the lowest structure was a rebuilt one, and not the measured overlayer. It overbound H, O, Cl and I on metals by a mean 12% of the bond to the free atom (0.41 eV in 14 cases, against a mark of 8%), and by 28% in the four with a halogen. On those 14, rev-vdW-DF2 erred by 12% and RPBE by 5%. They take the lowest calculated coverage, which can be below the measured one. In r²SCAN+rVV10, eight changes of a work function, ionisation energy or electron affinity were off by a mean 38% (0.51 eV, against a mark of 25%), and 11 of 12 measured signs were right. The largest error was 87% (2.6 eV), for O on diamond, where the search found a rebuilt layer that the real surface needn't have. No binding energy was checked on a semiconductor. Against nine measured enthalpies of reactions among main-group gases, the bare electronic energies were off by a mean 2% (0.16 eV) in r²SCAN+rVV10, 8% in RPBE, 5% in rev-vdW-DF2 and 2% in HSE06. Against four of tungsten's fluorides, which also lack spin–orbit coupling, r²SCAN+rVV10 overbound by a mean 7% (0.9 eV). Removal energies haven't been checked against measurements, and aren't etch rates. They can jump by several eV between coverages, with how well the hole heals. Of about 1,600 whose remaining atoms another calculation also reached, a fifth were over 10% lower with the rest in its lowest known form. RPBE's removal energies can be far below the others'. In one test each on Si, TiN and HfO₂, relaxing the slabs in RPBE at its own volume raised them by 1, 5 and 19% (up to 0.65 eV), which closed under a fifth of that difference. A second search, twice as hard and from another seed, ended over 0.05 eV a cell above or below the first in 3 of 78 plain overlayers, and in 33 of 76 rebuilt layers. Those 33 differed by a median 3% of the mean reaction energy (0.04 eV), and four by over 10%. On the same structures and one k-point, VASP differed from our DFT code by a mean 0.7% in both 173 reaction energies (0.01 eV) and 100 removal energies (0.03 eV).", "lowest_structure_in_r²SCAN+rVV10": "The added atoms lie on the surface, and break none of its back bonds.", "reaction_energies_eV (negative is downhill)": [{"reaction": "H(surface) + HBr(g) → Br(surface) + H₂(g)", "mean_from_the_starting_surface": {"r²SCAN+rVV10": -0.94, "RPBE": -0.73, "rev-vdW-DF2": -0.96, "HSE06": -0.72}, "methods_on_its_sign": "they agree"}, {"reaction": "H(surface) + 1/2 Br₂(g) → Br(surface) + 1/2 H₂(g)", "mean_from_the_starting_surface": {"r²SCAN+rVV10": -1.46, "RPBE": -1.2, "rev-vdW-DF2": -1.4, "HSE06": -1.26}, "methods_on_its_sign": "they agree"}], "taking_off_an_atom": {"about": "The energy to take one atom of the surface into the gas, alone or with ligands from within 5 Å. PET-MAD-S ranked up to 12 unlike atoms that have enough within that reach, mostly with only their own and the nearest others, and DFT relaxed what the easiest of those left behind. That had no further search, so each value is an upper bound on its reaction's energy in this cell. A lone atom was taken from a modified site. Bonds and moves are net changes, since a like atom can drop into the hole. Only these products were tried.", "from_this_surface": [{"leaves_as": "GeBr(g)", "its_unpaired_electrons_in_r²SCAN+rVV10": 1, "energy_eV": {"r²SCAN+rVV10": 5.06, "RPBE": 3.47, "rev-vdW-DF2": 4.17, "HSE06": 4.83}, "methods_on_the_sign": "they agree", "bonds_cut": {"Ge–Ge": 3}, "its_ligands": "It had 1 of its 1 ligand already.", "atoms_tried": 3, "largest_move_of_the_rest_Å": 0.22, "doubts": ["Some of these results are doubtful; see the notes after them."], "notes_on_the_results": {"doubts": ["It has little or no gap in r²SCAN+rVV10, and the mesh was chosen for a slab with one."]}}], "from_the_starting_surface": [{"leaves_as": "GeH(g)", "its_unpaired_electrons_in_r²SCAN+rVV10": 1, "energy_eV": {"r²SCAN+rVV10": 5.63, "RPBE": 4.2, "rev-vdW-DF2": 4.74, "HSE06": 5.51}, "methods_on_the_sign": "they agree", "bonds_cut": {"Ge–Ge": 3}, "its_ligands": "It had 1 of its 1 ligand already.", "atoms_tried": 2, "largest_move_of_the_rest_Å": 0.19, "doubts": ["Some of these results are doubtful; see the notes after them."], "notes_on_the_results": {"doubts": ["It has little or no gap in r²SCAN+rVV10, and the mesh was chosen for a slab with one."]}}]}, "the_modified_layer": {"about": "All in r²SCAN+rVV10, as means over each group. For the surface's own atoms, two numbers are the values before and after the modification. Bonds are judged by distance. A back bond joins two of the starting surface's atoms, other than H and terminal groups, and counts as broken once it's 25% longer or another atom has gone into it. ICOHP (more negative for a stronger covalent bond, and not a bond energy) and the bond order ICOBI come from our DFT code's own, still provisional projection, and compare only between bonds of the same elements. Bader's charges are left out where their basins are in doubt. Löwdin's depend on the projection, and show only trends.", "added_atoms": [{"atoms": "1 Br, bonded to 1 Ge", "height_over_those_Å": 2.36, "Bader_charge_e": -0.49, "Löwdin_charge_e": -0.23, "Br–Ge": {"length_Å": 2.356, "ICOHP_eV": -5.27, "ICOBI": 0.86}}], "lowest_and_highest_added_atom_over_the_starting_top_Å": [0.73, 0.73], "mean_distance_to_the_nearest_like_added_atom_Å": {"Br": 12.0}, "the_surface's_atoms": [{"atoms": "1 Ge, bonded to 1 Br of the added atoms", "rise_Å": -0.08, "Bader_charge_e": [0.31, 0.36], "change_of_Löwdin_charge_e": 0.14, "back_bonds_an_atom": {"before": 3.0, "kept": 3.0}, "kept_back_bonds": {"to": "Ge", "length_Å": [2.438, 2.44], "ICOHP_eV": [-5.29, -5.28], "ICOBI": [0.904, 0.874]}}], "broken_back_bonds_in_the_cell": 0}, "levels_eV": {"about": "The edges are the highest filled and lowest empty levels on the mesh, from the vacuum over the top face. The whole slab's are often states of its untreated back, so the upper half's take only levels with a third or more of their weight above about the starting slab's middle, and can jump by 1 eV or more as a level crosses that share. They are a thin slab's, which may be surface states, and aren't the bulk's ionisation energy or electron affinity.", "edges": {"r²SCAN+rVV10": {"before": {"whole_slab": [-4.54, -3.73], "upper_half": [-4.54, -3.73]}, "after": {"whole_slab": [-4.83, -4.03], "upper_half": [-4.83, -4.03]}}, "HSE06": {"before": {"whole_slab": [-4.7, -3.52], "upper_half": [-4.7, -3.52]}, "after": {"whole_slab": [-5.0, -3.83], "upper_half": [-5.0, -3.83]}}}, "rise_of_the_vacuum_level_over_the_held_atoms'_potential": {"r²SCAN+rVV10": 0.3, "RPBE": 0.28, "rev-vdW-DF2": 0.28, "HSE06": 0.31}}, "other_structures": {"others_that_r²SCAN+rVV10_relaxed_to_within_0.01_to_0.2_eV_a_cell": 0}, "structure": {"about": "Relaxed in r²SCAN+rVV10, in Cartesian Å, and without its 45 deepest atoms.", "cell": [[12.0, 0.0, 0.0], [-6.0, 10.392, 0.0], [0.0, 0.0, 30.0]], "added": ["Br 8.00 6.93 13.11"], "others": ["H 10.00 3.46 12.38", "H 6.00 3.46 12.38", "H -2.00 10.39 12.38", "H 0.00 6.93 12.38", "H 4.00 6.93 12.38", "H 6.00 10.39 12.38", "H 2.00 10.39 12.38", "H 2.00 3.46 12.38", "Ge -1.99 3.46 10.84", "Ge 4.00 6.92 10.84", "Ge 6.00 3.46 10.84", "Ge 0.00 0.00 10.84", "Ge 0.00 6.92 10.84", "Ge 4.00 0.00 10.84", "Ge 2.00 10.39 10.84", "Ge 2.00 3.46 10.84", "Ge 8.00 6.93 10.75", "Ge 2.00 8.08 10.05", "Ge 6.00 1.15 10.05", "Ge 10.00 1.15 10.05", "Ge 0.00 4.62 10.05", "Ge 4.00 4.62 10.05", "Ge 2.00 1.15 10.05", "Ge 5.98 8.10 10.05", "Ge 8.00 4.59 10.05", "Ge -1.98 8.10 10.05"]}, "run_times": ["r²SCAN+rVV10 relaxation of the starting surface in our DFT code, with other functionals' single points (72 atoms): 608 s on 16 vCPUs (AMD EPYC).", "r²SCAN+rVV10 relaxations of a gas in our DFT code, with other functionals' single points, 5 runs (2 atoms): 29 to 864 s each on 8 vCPUs (AMD EPYC, Intel Xeon).", "relaxations with the treatment undone, on the learned potential PET-MAD-S (1.6): 41 s on 16 vCPUs (AMD EPYC 9755).", "r²SCAN+rVV10 relaxations of the surfaces that products leave behind, in our DFT code, with other functionals' single points, 2 runs (70 atoms): 3,005 to 7,447 s each on 16 vCPUs (AMD EPYC, Intel Xeon 6975P-C).", "HSE06 single points in our DFT code, from r²SCAN+rVV10's states (70 atoms): 98 s on one H200.", "a look for atoms to remove, on the learned potential PET-MAD-S (1.6), 2 runs: 20 to 29 s each on 16 vCPUs (AMD EPYC 9755, Intel Xeon).", "basin hopping on the learned potentials PET-MAD-XS and PET-MAD-S (1.6), 2 runs (72 atoms): 785 to 1,238 s each on 16 vCPUs (AMD EPYC).", "r²SCAN+rVV10 relaxations of a coverage's candidates in our DFT code, with other functionals' single points (72 atoms): 1,692 s on 16 vCPUs (Intel Xeon 6975P-C).", "relaxations with a learned potential, and not DFT, 2 runs (72 atoms): 1 s each on one shared H100.", "HSE06 single points in our DFT code, from r²SCAN+rVV10's states (70 atoms): 98 s on one H100."]}